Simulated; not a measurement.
{"material": "CaHfO₃/LaAl₀.₂₅Sc₀.₇₅O₃ on Ca₀.₅Pb₀.₅SnO₃(001)", "family": "junctions of perovskite oxides", "design": {"substrate": "Ca0.5Pb0.5SnO3", "face": "001", "first": "CaHfO3", "second": "LaAl0.25Sc0.75O3"}, "junction": "CaHfO₃/LaAl₀.₂₅Sc₀.₇₅O₃ on Ca₀.₅Pb₀.₅SnO₃(001)", "structure": "perovskite", "substrate": "Ca₀.₅Pb₀.₅SnO₃", "face": "(001)", "method": {"program": "dft", "version": "0.2.0 for most permittivities and relaxations of superlattices", "settings": "PAW at 520 eV. Each layer is relaxed in r²SCAN as a strained bulk crystal. Its band edges are those of a dielectric-dependent hybrid, which is PBE0 with its share of exact exchange set once to the inverse of the layer's electronic permittivity in r²SCAN. r²SCAN adds the shifts from a finer k-mesh and from spin–orbit coupling. The potentials at the atoms of an r²SCAN superlattice line up the two layers, whose middles are held while the interfaces relax, and the barriers are the mean of its two interfaces'."}, "check_against_measurements": {"summary": "The barrier for holes was compared with five measured junctions (Schafranek et al., 2011; Treske et al., 2015; Baniecki et al., 2017; Kim et al., 2019; Hoffmann et al., 2026), which are too few for a verdict. Two of the five are photoemission values that their authors think 0.3 and 0.4 eV too small, and two more junctions were left out since laboratories disagree. Its mean error was 0.58 eV in a value, more than the measured values' mean size of 0.34 eV, and 0.43 eV in a change between two junctions, which beats predicting no change (0.73 eV) only through one of the five. Two barriers calculated as 1.1 eV were measured as 0.16 and 0.30 eV, and one calculated as −0.54 eV as 0.15 eV. HSE06, which hadn't been chosen beforehand, did better on the same five, with 0.37 eV in a value and 0.16 eV in a change. The barrier for electrons did worse than predicting no change, with a mean error of 1.2 eV on six junctions, whose values were derived from valence offsets and gaps, or from tunnelling fits that their authors call underestimates (Kim et al., 2017 and 2019; Cho et al., 2021). Alloys and the gaps are unchecked.", "properties": {"barrier for holes": {"bar": "missed, with too few cases, an error in a change of 0.43 eV, against a bar of 0.35 and 0.73 for predicting no change, and an error in a value of 0.58 eV, against a bar of 0.17", "least_change_taken_as_resolved": "0.75 eV"}}, "failed": {"barrier for electrons": "an error in a change of 0.83 eV, against a bar of 0.13 and 0.27 for predicting no change"}}, "warnings": "An alloy is one small ordered cell, the interfaces are undoped, and the atoms don't vibrate. Whether a layer could be grown, or would relax its strain, separate or take another structure, is untested. Each bulk layer keeps a centre of inversion, so a ferroelectric is calculated unpolarised. The superlattice's free planes can polarise. In five junctions with a titanate, barring their moves in the plane changed the r²SCAN line-up by up to 0.05 eV. Relaxed in the DFT code's r²SCAN, eleven alloys' lattice constants lay from 0.1% below to 0.8% above the interpolated ones, so an alloy's strains can be out by that much. Two B cations in equal amounts are in rock-salt order, whose gap may be far from a random alloy's. The layers share an AO plane at one interface and a BO₂ plane at the other, and the barriers are the mean of the two. Those planes leave no charge even where the cations' valences differ, so any electron gas is left out.", "definitions": "The barrier for electrons is the second layer's conduction edge less the first's, and that for holes is the first's valence edge less the second's. Of the four methods, the last is the result, and the only one that the check against measurements speaks of. The substrate only sets the lattice in the plane. Strain is positive under tension, against a lattice that in an alloy is interpolated linearly between calculated ones.", "barriers_from_the_first_layer_into_the_second_eV": {"r²SCAN": {"electrons": -0.059, "holes": -0.347}, "HSE06": {"electrons": 0.169, "holes": -0.358}, "dielectric-dependent hybrid": {"electrons": 0.047, "holes": -0.516}, "that hybrid with spin–orbit coupling": {"electrons": 0.087, "holes": -0.49}}, "calculated_alignment": "between straddling and staggered, as one barrier is under 0.1 eV", "layers": [{"material": "CaHfO₃", "is_an_ordered_model_of_an_alloy": false, "strains_along_the_cell_vectors_in_the_plane_percent": [0.62, 0.62], "principal_strains_in_the_plane_percent": [0.62, 0.62], "strain_along_the_growth_percent": -0.38, "mean_bonds_A": {"Hf–O": 2.086}, "mean_B_O_B_angles_degrees": {"in the plane": 147.8, "across the plane": 145.2}, "electronic_permittivity_r2scan": 4.08, "share_of_exact_exchange": 0.245, "orbitals_of_the_edges_r2scan": {"valence": {"O 2p": 0.985, "Hf 5p": 0.007, "Hf 4f": 0.008}, "conduction": {"O 2p": 0.032, "Hf 5d": 0.967}}, "gap_eV": {"r²SCAN": 4.925, "HSE06": 6.03, "dielectric-dependent hybrid": 6.735, "that hybrid with spin–orbit coupling": 6.668}, "structure_before_relaxing_A": {"symbols": ["O", "O", "O", "O", "O", "O", "O", "O", "O", "O", "O", "O", "Hf", "Hf", "Hf", "Hf", "Ca", "Ca", "Ca", "Ca"], "cell": [[5.676, 0.0, 0.0], [0.0, 5.676, 0.0], [0.0, 0.0, 7.94745]], "positions": [[1.2771, 1.5609, -0.198701], [4.1151, 1.2771, 0.198701], [1.5609, 4.3989, -0.198701], [4.3989, 4.1151, 0.198701], [0.283779, 0.0, 1.986863], [2.554221, 2.838, 1.986863], [1.2771, 1.5609, 4.172426], [4.1151, 1.2771, 3.775024], [1.5609, 4.3989, 4.172426], [4.3989, 4.1151, 3.775024], [-0.283779, 0.0, 5.960588], [3.121779, 2.838, 5.960588], [0.0, 0.0, 0.0], [2.838, 2.838, 0.0], [0.0, 0.0, 3.973725], [2.838, 2.838, 3.973725], [2.838, 0.0, 1.986863], [0.0, 2.838, 1.986863], [2.838, 0.0, 5.960588], [0.0, 2.838, 5.960588]]}, "structure_after_relaxing_A": {"symbols": ["O", "O", "O", "O", "O", "O", "O", "O", "O", "O", "O", "O", "Hf", "Hf", "Hf", "Hf", "Ca", "Ca", "Ca", "Ca"], "cell": [[5.676, 0.0, 0.0], [0.0, 5.676, 0.0], [0.0, 0.0, 7.947075]], "positions": [[1.14508, 1.691915, 7.51672], [3.98308, 1.146085, 0.430354], [1.69292, 4.529915, 7.51672], [4.53092, 3.984085, 0.430354], [0.585325, 0.211573, 1.986769], [2.252675, 3.049573, 1.986769], [1.14508, 1.691915, 4.403892], [3.98308, 1.146085, 3.543183], [1.69292, 4.529915, 4.403892], [4.53092, 3.984085, 3.543183], [5.090675, -0.211573, 5.960306], [3.423325, 2.626427, 5.960306], [0.0, -0.0, 0.0], [2.838, 2.838, 0.0], [0.0, -0.0, 3.973537], [2.838, 2.838, 3.973537], [2.896206, -0.252901, 1.986769], [-0.058206, 2.585099, 1.986769], [2.779794, 0.252901, 5.960306], [0.058206, 3.090901, 5.960306]]}}, {"material": "LaAl₀.₂₅Sc₀.₇₅O₃", "is_an_ordered_model_of_an_alloy": true, "strains_along_the_cell_vectors_in_the_plane_percent": [0.64, 0.64], "principal_strains_in_the_plane_percent": [0.64, 0.64], "strain_along_the_growth_percent": -0.28, "mean_bonds_A": {"Al–O": 1.961, "Sc–O": 2.094}, "mean_B_O_B_angles_degrees": {"in the plane": 153.0, "across the plane": 151.4}, "electronic_permittivity_r2scan": 4.58, "share_of_exact_exchange": 0.218, "orbitals_of_the_edges_r2scan": {"valence": {"O 2p": 0.974, "La 5p": 0.009, "La 5d": 0.009}, "conduction": {"O 2p": 0.032, "Sc 3d": 0.549, "La 5d": 0.131, "La 4f": 0.285}}, "gap_eV": {"r²SCAN": 4.518, "HSE06": 5.841, "dielectric-dependent hybrid": 6.266, "that hybrid with spin–orbit coupling": 6.265}, "structure_before_relaxing_A": {"symbols": ["O", "O", "O", "O", "O", "O", "O", "O", "O", "O", "O", "O", "Al", "Sc", "Sc", "Sc", "La", "La", "La", "La"], "cell": [[5.676, 0.0, 0.0], [0.0, 5.676, 0.0], [0.0, 0.0, 7.946605]], "positions": [[1.2771, 1.5609, -0.198644], [4.1151, 1.2771, 0.198644], [1.5609, 4.3989, -0.198644], [4.3989, 4.1151, 0.198644], [0.28383, 0.0, 1.986651], [2.55417, 2.838, 1.986651], [1.2771, 1.5609, 4.171947], [4.1151, 1.2771, 3.774658], [1.5609, 4.3989, 4.171947], [4.3989, 4.1151, 3.774658], [-0.28383, 0.0, 5.959954], [3.12183, 2.838, 5.959954], [0.0, 0.0, 0.0], [2.838, 2.838, 0.0], [0.0, 0.0, 3.973302], [2.838, 2.838, 3.973302], [2.838, 0.0, 1.986651], [0.0, 2.838, 1.986651], [2.838, 0.0, 5.959954], [0.0, 2.838, 5.959954]]}, "structure_after_relaxing_A": {"symbols": ["O", "O", "O", "O", "O", "O", "O", "O", "O", "O", "O", "O", "Al", "Sc", "Sc", "Sc", "La", "La", "La", "La"], "cell": [[5.676, 0.0, 0.0], [0.0, 5.676, 0.0], [0.013932, -0.002843, 7.954973]], "positions": [[1.215924, 1.523955, 7.612397], [4.168121, 1.201791, 0.34883], [1.521811, 4.471366, 7.606143], [4.474007, 4.149202, 0.342576], [0.479712, 0.113212, 1.886859], [2.339395, 2.978431, 1.978103], [1.138377, 1.704371, 4.338495], [3.98069, 1.125487, 3.592476], [1.709242, 4.54767, 4.362496], [4.551555, 3.968786, 3.616477], [5.21022, -0.116055, 6.068114], [3.350537, 2.694726, 5.97687], [-0.0, -0.0, 0.0], [2.838, 2.838, 0.0], [0.006966, -0.001422, 3.977486], [2.844966, 2.836578, 3.977486], [2.879451, -0.181541, 1.941707], [-0.032036, 2.63233, 1.941337], [2.810481, 0.178698, 6.013265], [0.045967, 3.040827, 6.013635]]}}], "superlattice": {"thicknesses_A": {"CaHfO₃": 21.9, "LaAl₀.₂₅Sc₀.₇₅O₃": 25.9}, "atoms_held": [1, 3, 6, 8, 11, 14, 17, 20, 23, 26, 29, 31, 34, 36, 39, 42, 45, 48, 51, 53, 56, 59, 63, 66, 70, 73, 76, 79, 82, 85, 89, 92, 95, 98, 102, 105, 108, 111, 115, 118], "structure_before_relaxing_A": {"symbols": ["O", "O", "O", "O", "O", "O", "O", "O", "O", "O", "O", "O", "O", "O", "O", "O", "O", "O", "O", "O", "O", "O", "O", "O", "O", "O", "O", "O", "O", "O", "O", "O", "O", "Hf", "Hf", "Hf", "Hf", "Hf", "Hf", "Hf", "Hf", "Hf", "Hf", "Hf", "Ca", "Ca", "Ca", "Ca", "Ca", "Ca", "Ca", "Ca", "Ca", "Ca", "Ca", "O", "O", "O", "O", "O", "O", "O", "O", "O", "O", "O", "O", "O", "O", "O", "O", "O", "O", "O", "O", "O", "O", "O", "O", "O", "O", "O", "O", "O", "O", "O", "O", "O", "O", "O", "O", "O", "O", "O", "Al", "Al", "Al", "Sc", "Sc", "Sc", "Sc", "Sc", "Sc", "Sc", "Sc", "Sc", "Sc", "La", "La", "La", "La", "La", "La", "La", "La", "La", "La", "La", "La", "La"], "cell": [[5.676, 0.0, 0.0], [0.0, 5.676, 0.0], [0.045279, -0.00924, 47.708118]], "positions": [[1.190359, 1.682675, 47.277764], [1.14508, 1.691915, 7.51672], [1.14508, 1.691915, 15.463795], [3.98308, 1.146085, 8.377429], [3.98308, 1.146085, 16.324504], [1.738199, 4.520675, 47.277764], [1.69292, 4.529915, 7.51672], [1.69292, 4.529915, 15.463795], [4.53092, 3.984085, 8.377429], [4.53092, 3.984085, 16.324504], [0.585325, 0.211573, 1.986769], [0.585325, 0.211573, 9.933844], [0.585325, 0.211573, 17.880919], [2.252675, 3.049573, 1.986769], [2.252675, 3.049573, 9.933844], [2.252675, 3.049573, 17.880919], [1.14508, 1.691915, 4.403892], [1.14508, 1.691915, 12.350967], [1.14508, 1.691915, 20.298042], [3.98308, 1.146085, 3.543183], [3.98308, 1.146085, 11.490258], [3.98308, 1.146085, 19.437333], [1.69292, 4.529915, 4.403892], [1.69292, 4.529915, 12.350967], [1.69292, 4.529915, 20.298042], [4.53092, 3.984085, 3.543183], [4.53092, 3.984085, 11.490258], [4.53092, 3.984085, 19.437333], [5.090675, 5.464427, 5.960306], [5.090675, 5.464427, 13.907381], [3.423325, 2.626427, 5.960306], [3.423325, 2.626427, 13.907381], [3.423325, 2.626427, 21.854456], [0.0, 0.0, 0.0], [5.676, 0.0, 7.947075], [5.676, 0.0, 15.89415], [2.838, 2.838, 7.947075], [2.838, 2.838, 15.89415], [5.676, 0.0, 3.973537], [5.676, 0.0, 11.920612], [5.676, 0.0, 19.867687], [2.838, 2.838, 3.973537], [2.838, 2.838, 11.920612], [2.838, 2.838, 19.867687], [2.896206, 5.423099, 1.986769], [2.896206, 5.423099, 9.933844], [2.896206, 5.423099, 17.880919], [5.617794, 2.585099, 1.986769], [5.617794, 2.585099, 9.933844], [5.617794, 2.585099, 17.880919], [2.779794, 0.252901, 5.960306], [2.779794, 0.252901, 13.907381], [0.058206, 3.090901, 5.960306], [0.058206, 3.090901, 13.907381], [0.058206, 3.090901, 21.854456], [1.205475, 1.526087, 23.500624], [1.219407, 1.523244, 31.455597], [1.233339, 1.520401, 39.41057], [4.171604, 1.20108, 24.19203], [4.185536, 1.198237, 32.147003], [4.199468, 1.195394, 40.101976], [4.168121, 1.201791, 0.34883], [1.511362, 4.473498, 23.49437], [1.525294, 4.470655, 31.449343], [1.539226, 4.467812, 39.404316], [4.47749, 4.148491, 24.185776], [4.491422, 4.145648, 32.140749], [4.505354, 4.142805, 40.095722], [4.474007, 4.149202, 0.342576], [0.483195, 0.112501, 25.730059], [0.497127, 0.109658, 33.685032], [0.511059, 0.106815, 41.640005], [2.342878, 2.97772, 25.821303], [2.35681, 2.974877, 33.776276], [2.370742, 2.972034, 41.731249], [1.14186, 1.70366, 28.181695], [1.155792, 1.700817, 36.136668], [1.169724, 1.697974, 44.091641], [3.984173, 1.124776, 27.435676], [3.998105, 1.121933, 35.390649], [4.012037, 1.11909, 43.345622], [1.712725, 4.546959, 28.205696], [1.726657, 4.544116, 36.160669], [1.740589, 4.541273, 44.115642], [4.555038, 3.968075, 27.459677], [4.56897, 3.965232, 35.41465], [4.582902, 3.962389, 43.369623], [5.199771, 5.562077, 21.956341], [5.213703, 5.559234, 29.911314], [5.227635, 5.556391, 37.866287], [5.241567, 5.553548, 45.82126], [3.35402, 2.694015, 29.82007], [3.367952, 2.691172, 37.775043], [3.381884, 2.688329, 45.730016], [5.679483, -0.000711, 23.8432], [5.693415, -0.003554, 31.798173], [5.707347, -0.006397, 39.753146], [2.841483, 2.837289, 23.8432], [2.855415, 2.834446, 31.798173], [2.869347, 2.831603, 39.753146], [2.838, 2.838, 0.0], [5.686449, -0.002133, 27.820686], [5.700381, -0.004976, 35.775659], [5.714313, -0.007819, 43.730632], [2.848449, 2.835867, 27.820686], [2.862381, 2.833024, 35.775659], [2.876313, 2.830181, 43.730632], [2.882934, 5.493748, 25.784907], [2.896866, 5.490905, 33.73988], [2.910798, 5.488062, 41.694853], [5.647447, 2.631619, 25.784537], [5.661379, 2.628776, 33.73951], [5.675311, 2.625933, 41.694483], [2.800032, 0.18083, 21.901492], [2.813964, 0.177987, 29.856465], [2.827896, 0.175144, 37.811438], [2.841828, 0.172301, 45.766411], [0.04945, 3.040116, 29.856835], [0.063382, 3.037273, 37.811808], [0.077314, 3.03443, 45.766781]]}, "structure_after_relaxing_A": {"symbols": ["O", "O", "O", "O", "O", "O", "O", "O", "O", "O", "O", "O", "O", "O", "O", "O", "O", "O", "O", "O", "O", "O", "O", "O", "O", "O", "O", "O", "O", "O", "O", "O", "O", "Hf", "Hf", "Hf", "Hf", "Hf", "Hf", "Hf", "Hf", "Hf", "Hf", "Hf", "Ca", "Ca", "Ca", "Ca", "Ca", "Ca", "Ca", "Ca", "Ca", "Ca", "Ca", "O", "O", "O", "O", "O", "O", "O", "O", "O", "O", "O", "O", "O", "O", "O", "O", "O", "O", "O", "O", "O", "O", "O", "O", "O", "O", "O", "O", "O", "O", "O", "O", "O", "O", "O", "O", "O", "O", "O", "Al", "Al", "Al", "Sc", "Sc", "Sc", "Sc", "Sc", "Sc", "Sc", "Sc", "Sc", "Sc", "La", "La", "La", "La", "La", "La", "La", "La", "La", "La", "La", "La", "La"], "cell": [[5.676, 0.0, 0.0], [0.0, 5.676, 0.0], [0.045279, -0.00924, 47.708118]], "positions": [[1.213877, 1.616283, 47.269113], [1.14508, 1.691915, 7.51672], [1.144374, 1.694386, 15.462398], [3.98308, 1.146085, 8.377429], [3.983134, 1.152835, 16.337058], [1.683567, 4.475792, 47.271524], [1.69292, 4.529915, 7.51672], [1.693613, 4.536858, 15.47465], [4.53092, 3.984085, 8.377429], [4.529105, 3.988796, 16.328357], [0.602313, 0.230008, 2.025357], [0.585325, 0.211573, 9.933844], [0.575305, 0.231262, 17.895543], [2.227284, 3.078713, 2.037795], [2.252675, 3.049573, 9.933844], [2.241115, 3.04509, 17.872559], [1.143389, 1.692347, 4.436665], [1.14508, 1.691915, 12.350967], [1.135004, 1.708389, 20.329697], [3.98608, 1.156296, 3.551895], [3.98308, 1.146085, 11.490258], [3.958621, 1.127855, 19.489127], [1.680596, 4.53296, 4.440787], [1.69292, 4.529915, 12.350967], [1.716378, 4.560404, 20.251728], [4.523466, 4.000326, 3.555622], [4.53092, 3.984085, 11.490258], [4.508456, 4.011319, 19.434071], [5.075278, 5.46631, 5.974843], [5.090675, 5.464427, 13.907381], [3.430827, 2.626292, 5.973872], [3.423325, 2.626427, 13.907381], [3.383121, 2.711224, 21.826566], [-0.015004, -0.018482, 0.091858], [5.676, 0.0, 7.947075], [5.675104, 0.005756, 15.900625], [2.838, 2.838, 7.947075], [2.83807, 2.83965, 15.889891], [5.670885, 0.00694, 4.008246], [5.676, 0.0, 11.920612], [5.671896, -0.000445, 19.895084], [2.827881, 2.842905, 3.983383], [2.838, 2.838, 11.920612], [2.827542, 2.831936, 19.855187], [2.896563, 5.40862, 2.017869], [2.896206, 5.423099, 9.933844], [2.889161, 5.418069, 17.886155], [5.620313, 2.60015, 2.026531], [5.617794, 2.585099, 9.933844], [5.616534, 2.596696, 17.88499], [2.773545, 0.262188, 5.973459], [2.779794, 0.252901, 13.907381], [0.055298, 3.09532, 5.975395], [0.058206, 3.090901, 13.907381], [0.033498, 3.048238, 22.052639], [1.20475, 1.517044, 23.498294], [1.219407, 1.523244, 31.455597], [1.235044, 1.518914, 39.40281], [4.153923, 1.17384, 24.155115], [4.185536, 1.198237, 32.147003], [4.20112, 1.197477, 40.087149], [3.966498, 1.085632, 0.407363], [1.520349, 4.475982, 23.513052], [1.525294, 4.470655, 31.449343], [1.53662, 4.464017, 39.397069], [4.474931, 4.146867, 24.172213], [4.491422, 4.145648, 32.140749], [4.500223, 4.145274, 40.081402], [4.572587, 3.944757, 0.413851], [0.473549, 0.11207, 25.727363], [0.497127, 0.109658, 33.685032], [0.511715, 0.101228, 41.608001], [2.353538, 2.965976, 25.807047], [2.35681, 2.974877, 33.776276], [2.367331, 2.970642, 41.718287], [1.146679, 1.697179, 28.180503], [1.155792, 1.700817, 36.136668], [1.193817, 1.671488, 44.064268], [3.982576, 1.115298, 27.437422], [3.998105, 1.121933, 35.390649], [4.031523, 1.139256, 43.301462], [1.71867, 4.54409, 28.194909], [1.726657, 4.544116, 36.160669], [1.724179, 4.527449, 44.078438], [4.562157, 3.957598, 27.449869], [4.56897, 3.965232, 35.41465], [4.570264, 3.972036, 43.315304], [5.217329, 5.513564, 21.920427], [5.214537, 5.555235, 29.909012], [5.227635, 5.556391, 37.866287], [5.196269, 5.526898, 45.733529], [3.354396, 2.693364, 29.81755], [3.367952, 2.691172, 37.775043], [3.412368, 2.671456, 45.73543], [5.686779, -0.014918, 23.837559], [5.693415, -0.003554, 31.798173], [5.706487, -0.006049, 39.735136], [2.833588, 2.840874, 23.816348], [2.855415, 2.834446, 31.798173], [2.868482, 2.831215, 39.744878], [2.836728, 2.823063, 0.094693], [5.68651, -0.005688, 27.814497], [5.700381, -0.004976, 35.775659], [5.714406, -0.013338, 43.660968], [2.852423, 2.829102, 27.812557], [2.862381, 2.833024, 35.775659], [2.886622, 2.839536, 43.720869], [2.881692, 5.482224, 25.791708], [2.896866, 5.490905, 33.73988], [2.912633, 5.488194, 41.671292], [5.65086, 2.625936, 25.752271], [5.661379, 2.628776, 33.73951], [5.678323, 2.629748, 41.66284], [2.800916, 0.176532, 22.008245], [2.81329, 0.177186, 29.851651], [2.827896, 0.175144, 37.811438], [2.824411, 0.220243, 45.711026], [0.050945, 3.037796, 29.848419], [0.063382, 3.037273, 37.811808], [0.082756, 3.031902, 45.701504]]}}, "run_times": ["r²SCAN relaxation of a strained layer in the DFT code, 4 runs (20 atoms): 47 to 97 s each on 16 vCPUs (AMD EPYC, Intel Xeon).", "r²SCAN bands and permittivity of a strained layer in the DFT code, 2 runs (20 atoms): 117 to 220 s each on 16 vCPUs (Intel Xeon).", "r²SCAN, HSE06, dielectric-dependent hybrid and spin–orbit levels of a strained layer in the DFT code, 2 runs (20 atoms): 222 to 255 s each on 16 vCPUs (Intel Xeon).", "r²SCAN relaxation of the superlattice (120 atoms): 237 s on 16 vCPUs (AMD EPYC)."]}